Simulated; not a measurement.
{"formula": "Rb2S2", "space_group": "P-62m", "property": "second-order optical susceptibility", "method": {"name": "r²SCAN perturbation theory to third order, for the electrons at low frequency with the ions held, on the structure from r²SCAN+rVV10", "program": "The DFT code, with our own scripts for the figures over directions", "known_error": "In our tests on 17 crystals with gaps over 1.5 eV in r²SCAN, a main entry was typically 15% from the one measured with infrared light and at worst 3 times it, in NaNO₂, and small entries were far rougher."}, "notes": ["The response has local fields but no excitons, and keeps r²SCAN's own gap, which is about 1.9 eV on its k-mesh, though a mesh can miss the band edges.", "d is half of χ⁽²⁾, in Voigt's notation with x along a and z along c. Symmetry, and Kleinman's at low frequency, gives the entries that aren't listed, and all change sign in the inverted crystal.", "A powder's d is Kurtz and Perry's root mean square over orientations, which ignores phase matching. The largest d is a size, without its sign.", "Miller's ratio is the powder's d over the cube of the mean linear susceptibility.", "The remaining notes are on the crystal's structure and ground state.", "The gap in r²SCAN+rVV10 is typically 20 to 30% too narrow, by our tests."], "structure": {"cell": {"a": 8.855, "c": 5.981}, "sites": [["Rb", "3f", 0.3054, 0, 0], ["Rb", "3g", 0.6408, 0, 0.5], ["S", "2e", 0, 0, 0.3228], ["S", "4h", "1/3", "2/3", 0.1786]], "relaxed_in": "r²SCAN+rVV10", "starting_structure": "a calculated one from the Materials Project"}, "values": {"powder_d_pm_per_V": 0.17, "largest_d_with_pump_and_harmonic_polarised_alike_pm_per_V": 0.25, "light_polarised_for_that_d": "along a", "d_pm_per_V": {"d11": 0.25}, "refractive_indices_for_light_polarised": {"across c": 1.667, "along c": 1.836}, "miller_ratio_pm_per_V": 0.022}, "ground_state": {"method": "r²SCAN+rVV10", "program": "dft", "energy_above_hull_meV_per_atom": 0, "magnetic_order": "none"}, "run_times": {"this_property": ["r²SCAN DFPT Raman tensors and χ⁽²⁾ with their ground state (12 atoms, 36 k-points, 80-point k-mesh for the density and further k-points of its own for the field's response): 85 s on 16 vCPUs (AMD EPYC)."]}}